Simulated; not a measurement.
{"formula": "K2RaNb2O7", "space_group": "I4/mmm", "property": "spin–orbit splittings at the band edges", "method": {"name": "r²SCAN with spin–orbit coupling", "program": "dft", "known_error": "In our tests on 11 semiconductors with no atom heavier than tellurium, r²SCAN's split-off energies were typically 5% under the measured ones (in Carrier and Wei, arXiv:cond-mat/0403409), while its gaps are usually too narrow, and its spin splittings have had only one test against measurement (Sakano et al., arXiv:1205.3005)."}, "notes": ["The bands, and so the gap, were made self-consistent with spin–orbit coupling, with no atom moved.", "The crystal has an inversion, which with time reversal keeps every level twofold, so no band's spins are split.", "Coordinates of k are in the reciprocal axes of the conventional cell.", "The remaining notes are on the crystal's structure and ground state.", "Nearly all the compounds of Ra from which the hull is built are copies of like elements' compounds, so a missing competing phase is likelier than usual.", "The gap in r²SCAN is typically 20 to 30% too narrow, by our tests.", "With spin–orbit coupling a gap in r²SCAN is usually too narrow, so it needn't be nearer the real one than the gap without."], "values": {"r²SCAN_gap_without_the_coupling_eV": 1.76, "r²SCAN_gap_with_the_coupling_eV": 1.61, "valence_top_at": "near k = (0.5, 0.5, 0.02)", "conduction_bottom_at": "Γ", "valence_spin_splitting_meV": 0, "valence_spin_splitting_coefficient_α_eV_Å": 0, "conduction_spin_splitting_meV": 0, "conduction_spin_splitting_coefficient_α_eV_Å": 0}, "structure": {"cell": {"a": 4.046, "c": 22.003}, "sites": [["K", "4e", 0, 0, 0.192], ["Ra", "2a", 0, 0, 0], ["Nb", "4e", 0, 0, 0.399], ["O", "2b", 0, 0, 0.5], ["O", "4e", 0, 0, 0.316], ["O", "8g", 0, 0.5, 0.0945]], "relaxed_in": "r²SCAN", "starting_structure": "a guess, made by putting other elements into another crystal's structure, with its cell estimated from like compounds, by learned potentials and a fit to DFT's volumes"}, "ground_state": {"method": "r²SCAN", "program": "dft", "energy_above_hull_meV_per_atom": 0, "magnetic_order": "none"}, "notes_on_the_results": {"notes": ["Without the coupling, neither edge is a threefold level that lies clear of the other bands, so no split-off energy is given."]}, "run_times": {"this_property": ["r²SCAN+SOC single point with band energies (12 atoms, 49 k-points, with a search for the band edges over many further k-points): 95 s on 16 vCPUs (Intel Xeon)."]}}